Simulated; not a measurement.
{"series": "Ions by the loss of EtCp from Mo(EtCp)2Hₙ, in the gas", "what_changes": "the number of H ligands, n", "about": "These values are gathered from the members' own records, and the series may have further members that aren't given here. A pair of members is compared in the methods that have both. The methods disagree on it if two put it in opposite orders, each by more than any stated margin, and it's otherwise too close to tell if one is within that margin. Signs are counted likewise. A percentage is null where the mean size is within the margin. Agreement between methods doesn't show that they're right.", "quantities": [{"quantity": "the threshold at 0 K of dissociative attachment, with the electron on what is lost, in eV", "methods_and_checks": ["A threshold is the least energy that an electron has to bring for the parts at rest, with no barrier or resonance calculated, and a negative one means that the step gives out energy. Single points in PySCF, in a triple-zeta basis with diffuse functions (quadruple zeta for CCSD(T)), on ωB97X-D3(BJ) structures, with a shared spin–orbit shift and, unless the value is vertical, zero-point energy. A member may never have been made. Each ion has the lowest form that any start reached. Other isomers weren't searched for, and may lie lower. Thresholds of attachment aren't checked against measurements."], "members": [{"member": "e⁻ + Mo(EtCp)2 → Mo(EtCp) + EtCp⁻", "ωB97M-V": 3.89, "PBE0-D3(BJ)": 3.78, "r²SCAN-D4": 3.6, "B2GP-PLYP-D3(BJ)": 4.09}, {"member": "e⁻ + Mo(EtCp)2H → Mo(EtCp)H + EtCp⁻", "note": "The quintet of Mo(EtCp)H lies too close to its triplet to be sure of its spin.", "ωB97M-V": 3.33, "PBE0-D3(BJ)": 3.3, "r²SCAN-D4": 3.23, "B2GP-PLYP-D3(BJ)": 3.56}, {"member": "e⁻ + Mo(EtCp)2H2 → Mo(EtCp)H2 + EtCp⁻", "ωB97M-V": 3.24, "PBE0-D3(BJ)": 3.24, "r²SCAN-D4": 3.15, "B2GP-PLYP-D3(BJ)": 3.77}], "agreement": {"margin": 0.05, "all methods": {"on_each_member's_sign": {"agree": 3, "disagree": 0}, "on_each_pair's_order": {"agree": 2, "disagree": 1}}, "PBE0-D3(BJ) against ωB97M-V": {"on_each_member's_sign": {"agree": 3, "disagree": 0}, "on_each_pair's_order": {"agree": 3, "disagree": 0}, "mean_difference": -0.0467, "mean_absolute_difference_as_percent_of_the_mean_size": 1.3, "mean_absolute_difference_in_changes_between_members_as_percent_of_their_mean_size": 16.9}, "r²SCAN-D4 against ωB97M-V": {"on_each_member's_sign": {"agree": 3, "disagree": 0}, "on_each_pair's_order": {"agree": 3, "disagree": 0}, "mean_difference": -0.16, "mean_absolute_difference_as_percent_of_the_mean_size": 4.6, "mean_absolute_difference_in_changes_between_members_as_percent_of_their_mean_size": 30.8}, "B2GP-PLYP-D3(BJ) against ωB97M-V": {"on_each_member's_sign": {"agree": 3, "disagree": 0}, "on_each_pair's_order": {"agree": 2, "disagree": 1}, "mean_difference": 0.32, "mean_absolute_difference_as_percent_of_the_mean_size": 9.2, "mean_absolute_difference_in_changes_between_members_as_percent_of_their_mean_size": 50.8}}}, {"quantity": "the threshold at 0 K of dissociative ionisation, in eV", "methods_and_checks": ["A threshold is the least energy that an electron has to bring for the parts at rest, with no barrier or resonance calculated, and a negative one means that the step gives out energy. Single points in PySCF, in a triple-zeta basis with diffuse functions (quadruple zeta for CCSD(T)), on ωB97X-D3(BJ) structures, with a shared spin–orbit shift and, unless the value is vertical, zero-point energy. A member may never have been made. Each ion has the lowest form that any start reached. Other isomers weren't searched for, and may lie lower. The check that follows covers only the members that are marked as within it. On 16 measured thresholds of dissociative ionisation (of halomethanes, three hydrides and three carbonyls), ωB97M-V is off by a mean of 0.25 eV (2.1%), which passes the limit of 3% that was set beforehand, as do its trends."], "members": [{"member": "e⁻ + Mo(EtCp)2 → Mo(EtCp)⁺ (rearranged) + EtCp + 2 e⁻", "note": "Mo(EtCp)⁺ has 1 new Mo–C contact at a bonding distance (2.55 Å). So this value isn't comparable with an intact ion's.", "ωB97M-V": 11.04, "PBE0-D3(BJ)": 10.94, "r²SCAN-D4": 10.86, "B2GP-PLYP-D3(BJ)": 11.18}, {"member": "e⁻ + Mo(EtCp)2H2 → Mo(EtCp)H2⁺ (rearranged) + EtCp + 2 e⁻", "note": "Mo(EtCp)H2⁺ has 1 new H–H contact at a bonding distance (0.91 Å). So this value isn't comparable with an intact ion's.", "ωB97M-V": 11.29, "PBE0-D3(BJ)": 11.24, "r²SCAN-D4": 11.18, "B2GP-PLYP-D3(BJ)": 11.84}], "agreement": {"margin": 0.05, "all methods": {"on_each_member's_sign": {"agree": 2, "disagree": 0}, "on_each_pair's_order": {"agree": 1, "disagree": 0}}, "PBE0-D3(BJ) against ωB97M-V": {"on_each_member's_sign": {"agree": 2, "disagree": 0}, "on_each_pair's_order": {"agree": 1, "disagree": 0}, "mean_difference": -0.075, "mean_absolute_difference_as_percent_of_the_mean_size": 0.7, "mean_absolute_difference_in_changes_between_members_as_percent_of_their_mean_size": 20.0}, "r²SCAN-D4 against ωB97M-V": {"on_each_member's_sign": {"agree": 2, "disagree": 0}, "on_each_pair's_order": {"agree": 1, "disagree": 0}, "mean_difference": -0.145, "mean_absolute_difference_as_percent_of_the_mean_size": 1.3, "mean_absolute_difference_in_changes_between_members_as_percent_of_their_mean_size": 28.0}, "B2GP-PLYP-D3(BJ) against ωB97M-V": {"on_each_member's_sign": {"agree": 2, "disagree": 0}, "on_each_pair's_order": {"agree": 1, "disagree": 0}, "mean_difference": 0.345, "mean_absolute_difference_as_percent_of_the_mean_size": 3.1, "mean_absolute_difference_in_changes_between_members_as_percent_of_their_mean_size": 164.0}}}, {"quantity": "the threshold at 0 K of dissociative attachment, with the electron on what remains, in eV", "methods_and_checks": ["A threshold is the least energy that an electron has to bring for the parts at rest, with no barrier or resonance calculated, and a negative one means that the step gives out energy. Single points in PySCF, in a triple-zeta basis with diffuse functions (quadruple zeta for CCSD(T)), on ωB97X-D3(BJ) structures, with a shared spin–orbit shift and, unless the value is vertical, zero-point energy. A member may never have been made. Each ion has the lowest form that any start reached. Other isomers weren't searched for, and may lie lower. Thresholds of attachment aren't checked against measurements."], "members": [{"member": "e⁻ + Mo(EtCp)2 → Mo(EtCp)⁻ + EtCp", "ωB97M-V": 4.59, "PBE0-D3(BJ)": 4.43, "r²SCAN-D4": 4.12, "B2GP-PLYP-D3(BJ)": 4.87}, {"member": "e⁻ + Mo(EtCp)2H2 → Mo(EtCp)H2⁻ + EtCp", "note": "The double hybrid lies 0.68 eV outside the other functionals' range for this value. Either side may be wrong, as where one determinant describes a species badly. The triplet of Mo(EtCp)H2⁻ lies too close to its quintet to be sure of its spin.", "ωB97M-V": 3.84, "PBE0-D3(BJ)": 3.84, "r²SCAN-D4": 3.65, "B2GP-PLYP-D3(BJ)": 4.52}], "agreement": {"margin": 0.05, "all methods": {"on_each_member's_sign": {"agree": 2, "disagree": 0}, "on_each_pair's_order": {"agree": 1, "disagree": 0}}, "PBE0-D3(BJ) against ωB97M-V": {"on_each_member's_sign": {"agree": 2, "disagree": 0}, "on_each_pair's_order": {"agree": 1, "disagree": 0}, "mean_difference": -0.08, "mean_absolute_difference_as_percent_of_the_mean_size": 1.9, "mean_absolute_difference_in_changes_between_members_as_percent_of_their_mean_size": 21.3}, "r²SCAN-D4 against ωB97M-V": {"on_each_member's_sign": {"agree": 2, "disagree": 0}, "on_each_pair's_order": {"agree": 1, "disagree": 0}, "mean_difference": -0.33, "mean_absolute_difference_as_percent_of_the_mean_size": 7.8, "mean_absolute_difference_in_changes_between_members_as_percent_of_their_mean_size": 37.3}, "B2GP-PLYP-D3(BJ) against ωB97M-V": {"on_each_member's_sign": {"agree": 2, "disagree": 0}, "on_each_pair's_order": {"agree": 1, "disagree": 0}, "mean_difference": 0.48, "mean_absolute_difference_as_percent_of_the_mean_size": 11.4, "mean_absolute_difference_in_changes_between_members_as_percent_of_their_mean_size": 53.3}}}]}